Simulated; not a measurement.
{"formula": "SrZn(SO4)2", "space_group": "R-3", "property": "lattice thermal conductivity", "of": {"temperature_K": 600}, "method": {"name": "the phonons' Boltzmann equation with three-phonon, four-phonon and isotope scattering, and wave-like tunnelling between branches, on forces from r²SCAN", "program": "The DFT code, phono3py 4.13 and FourPhonon 1.3, with our own scripts for the force constants", "known_error": "In our tests near 300 K, some in PBEsol, crystals that were too anharmonic for this method or had imaginary modes came out at 0.3 to 4 times the measured value."}, "notes": ["The crystal is taken as perfectly ordered, and any mixing of its elements on one kind of site, as in a solid solution, would usually lower the conductivity, and greatly if their masses differ widely.", "An element's sites are numbered in the order in which the structure lists them.", "Wavevectors q are in the reciprocal axes of the conventional cell.", "The remaining notes are on the crystal's structure and ground state.", "The gap in r²SCAN is typically 20 to 30% too narrow, by our tests."], "caution": "Some of these results are doubtful; see the notes after them.", "structure": {"cell": {"a": 4.786, "c": 21.275}, "sites": [["Sr", "3a", 0, 0, 0], ["Zn", "3b", 0, 0, 0.5], ["S", "6c", 0, 0, 0.2468], ["O", "6c", 0, 0, 0.3166], ["O", "18f", 0.0056, 0.2974, 0.2258]], "relaxed_in": "r²SCAN", "starting_structure": "a calculated one from the Alexandria database"}, "values": {"conductivity_W_per_m_K": null}, "ground_state": {"method": "r²SCAN", "program": "dft", "energy_above_hull_meV_per_atom": 24, "magnetic_order": "none"}, "notes_on_the_results": {"notes": ["The conductivity isn't settled, since at 600 K the calculated widths of its phonons are on average 8.2% of their frequencies, and we trust this perturbation theory only up to 8%. Without four-phonon scattering, whose calculated rates are unsure once they are so high, the mean width would be 5.3%. The fitted force constants give no imaginary phonon.", "The solution itself came to 1.19 W/(m K), as a mean over directions. That and the figures below may be far off, and count as no values. In our tests, crystals that were too anharmonic mostly came out at 0.4 to 0.9 times their measured conductivities, but CuI at 4 times. The force constants were fitted to the forces in 118 randomly displaced supercells, with Born charges found by perturbation theory with r²SCAN.", "By direction, the solution came to 1.26 W/(m K) in the plane of a and b, and 1.05 along c.", "The heat capacity is 3.04 MJ/(m³ K). In displacements as large as classical thermal motion's, the cubic forces are 17% of the harmonic ones. The strongest bonds set that figure, which says little of a loosely held atom. Over all the modes, most of which carry little heat, the phonons' widths are on average 8.2% of their frequencies, and would be 5.3% without four-phonon scattering. Four-phonon collisions make 26% of the scattering of those that carry the heat.", "Half of the heat is carried by phonons below 65 cm⁻¹, and nine tenths below 208, in a spectrum that reaches 1206 and whose widest gap runs from 645 to 988. Half is carried by free paths of over 2.8 nm, in modes that hold 1.1% of the heat capacity. Half is carried by phonons that are faster than 2.5 km/s, and half by those that live longer than 0.99 ps. These medians follow whichever modes still carry the heat, so more scattering can raise them.", "By frequency, in steps of 50 cm⁻¹ from zero, the shares of the heat are 28, 38, 15, 8, 3, 2, 0, 0, 0 and 1%, with 5% above 500. By branch, counted from the lowest at each wavevector, the first 6 carry 18, 22, 24, 4, 4 and 5%, and the other 30 together 23%.", "These are the 8 modes with the largest shares of the heat on this mesh of 729 wavevectors, each with its number of equivalent wavevectors, its frequency, speed and lifetime, and their joint share: branch 3 at q = (1/9, 0, 0), ×6, 51 cm⁻¹, 5.5 km/s, 2.6 ps, 5.8%; branch 3 at q = (0, 1/9, 1/3), ×6, 55 cm⁻¹, 5.1 km/s, 2.3 ps, 3.7%; branch 2 at q = (1/9, 0, 1/3), ×6, 31 cm⁻¹, 2.9 km/s, 7.1 ps, 3.5%; branch 2 at q = (1/9, 0, 0), ×6, 29 cm⁻¹, 3.1 km/s, 4.6 ps, 3.3%; branch 3 at q = (0, 0, 1/3), ×2, 24 cm⁻¹, 4.6 km/s, 11 ps, 3.0%; branch 3 at q = (1/9, 0, 1/3), ×6, 58 cm⁻¹, 5.3 km/s, 1.5 ps, 2.5%; branch 1 at q = (1/9, 0, 0), ×6, 27 cm⁻¹, 3.0 km/s, 3.5 ps, 2.4%; branch 1 at q = (1/9, 0, 1/3), ×6, 27 cm⁻¹, 2.5 km/s, 5.8 ps, 2.1%. The modes nearest Γ also stand for the longer waves that the mesh misses, so their shares, and those of the lowest frequencies, depend on the mesh. The four-phonon rates are sampled at random, so the lifetime and share of a mode that is scattered mostly that way can be far off.", "It would be 25% higher without four-phonon scattering, the same with one isotope of each element, and 1% higher by relaxation times. Tunnelling between modes gives 44% of it, or 0.52 W/(m K), which is left out of the shares of the heat above. Our own correction for the longest sound waves, which phono3py's mesh samples poorly, gives 7% of the conductivity. In grains of 100 nm, whose walls scatter every phonon, it is 1.14 W/(m K), or 96% as much. That includes 0.52 W/(m K) of tunnelling, which was calculated again with the walls' scattering added to the modes' widths. Of the heat in those grains, tunnelling aside, half is carried below 71 cm⁻¹ and nine tenths below 219, and the lowest three branches carry 62%. With tunnelling, the conductivity within such a grain is 1.21 W/(m K) along a, 1.21 along b and 1.00 along c. Tunnelling isn't calculated again for the mean values without four-phonon scattering and with one isotope of each element, but is held at 0.52 W/(m K).", "By the fitted force constants, the lowest optical mode at Γ is 100 cm⁻¹, moving the atoms mostly perpendicular to c, with 54% of its kinetic energy on Sr, 24% on O (20% on O2) and 20% on Zn; and the lowest mode of the waves that double the cell, at q = (0, 1/2, 1), is 65 cm⁻¹, moving the atoms mostly along c, with 61% of its kinetic energy on Sr, 18% on O and 14% on Zn. A mode can be low because its atoms are heavy, so these shares needn't show which atom is held most loosely.", "At 600 K its phonons are strongly damped. Heat then also shifts their frequencies, which is left out, and can change the value by a third or more.", "A separate calculation of its harmonic spectrum, by frozen waves, found no imaginary mode at its own wavevectors."]}, "run_times": {"this_property": ["Drawing of randomly displaced supercells: 2 s on 4 vCPUs (Intel Xeon).", "r²SCAN single point, 106 runs: from 9 s (36 atoms, 6 k-points) to 29 s (60 atoms, 6 k-points) on 4 vCPUs (AMD EPYC), summing to 32 min.", "r²SCAN single point, 16 runs: from 6 s (60 atoms, 2×2×2 k-mesh) to 11 s (60 atoms, 9 k-points) on 16 vCPUs (AMD EPYC), summing to 2.2 min.", "r²SCAN DFPT permittivity and Born charges with their ground state (12 atoms, 81 k-points, further k-points of its own for the field's response): 9 s on 16 vCPUs (AMD EPYC).", "phono3py and FourPhonon, phonon Boltzmann transport with three-phonon scattering and randomly sampled four-phonon processes, after a fit of force constants to given forces (12 atoms, 729 three-phonon q-points): 4.0 min on 16 vCPUs (AMD EPYC).", "Together these used 3.8 vCPU-hours."]}}